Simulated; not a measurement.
{"formula": "Sr3RhAu", "space_group": "P2_1/c", "property": "plasma frequency and Fermi velocity", "method": {"name": "r²SCAN", "program": "The DFT code and BoltzTraP2 26.3.1", "known_error": "In our tests on 28 metals, its plasma frequencies missed the measured ones by 13% in the median and were mostly too high, most of all in the magnets Fe and FeSn, at 1.7 and 2.6 times the measured."}, "notes": ["BoltzTraP2 interpolated the bands from 1845 irreducible k-points. The sums over the Fermi surface are at 300 K, without spin–orbit coupling. The plasma frequency is Drude's, unscreened. All electrons are taken to have one mean free path λ, which isn't calculated. Correlations that make electrons heavier are left out."], "values": {"plasma_frequency_eV": 1.69, "rms_fermi_velocity_1e5_m_per_s": 2.97, "resistivity_times_mean_free_path_1e-16_ohm_m2": 54.2, "lowest_plasma_frequency_eV": 1.53, "highest_plasma_frequency_eV": 1.79, "resistivity_times_mean_free_path_along_best_axis_1e-16_ohm_m2": 48.6, "resistivity_times_mean_free_path_along_worst_axis_1e-16_ohm_m2": 60.9}, "structure": {"cell": {"a": 9.345, "b": 7.885, "c": 8.84, "beta": 103.88}, "sites": [["Sr", "4e", 0.0478, 0.018, 0.2098], ["Sr", "4e", 0.2739, 0.6464, 0.0899], ["Sr", "4e", 0.3482, 0.1965, 0.9703], ["Rh", "4e", 0.0625, 0.1558, 0.5279], ["Au", "4e", 0.4152, 0.5417, 0.7895]], "relaxed_in": "r²SCAN", "starting_structure": "a calculated one from the Alexandria database"}, "ground_state": {"method": "r²SCAN", "program": "dft", "energy_above_hull_meV_per_atom": 22, "magnetic_order": "none"}, "notes_on_the_results": {"notes": ["The plasma frequency is 1.79 eV at 4° from [101], 1.74 along b and 1.53 at 7° from [10−1], with a root mean square of 1.69. On their own k-mesh, these sums have 0.39 states per eV and atom at the Fermi level.", "The resistivity times λ is 48.6 × 10⁻¹⁶ Ω m² at 6° from [101], 54.4 along b and 60.9 at 10° from [10−1], with a harmonic mean of 54.2."]}, "run_times": {"this_property": ["r²SCAN single point with band energies, 11 runs (20 atoms, 80 k-points): from 53 s (bands at 40 k-points) to 3.5 min (bands at 700 k-points) on 16 vCPUs (Intel Xeon), summing to 23 min.", "BoltzTraP2, band interpolation and Boltzmann transport, 5 runs (20 atoms, 9 bands): from 3 s (40 irreducible k-points) to 17 s (1,845 irreducible k-points) on 4 vCPUs (AMD EPYC), summing to 31 s.", "Together these used 6.3 vCPU-hours."]}}